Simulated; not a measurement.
{"formula": "SbO(AsO4)", "space_group": "P2_12_12_1", "property": "point defect", "of": {"defect": "interstitial As"}, "method": {"name": "r²SCAN supercell at one k-point, searched from several starting structures in PBEsol, corrected for its size, and set against HSE06's band edges", "program": "VASP 6.6.1, with our DFT code for the band edges and the permittivity, and pydefect 0.10.1 for the correction", "known_error": "This sort of defect wasn't checked systematically, but donors' levels deeper than 0.1 eV were 0.4 eV from measured ones on average, and anion vacancies' 0.6 eV; formation energies were 0.5 eV off for Schottky and Frenkel pairs, nearly all in halides, and a like calculation of neutral oxygen vacancies was 0.8 eV off."}, "notes": ["Charges from +3 to +1 were calculated, in a supercell of 56 atoms whose images lie 9.8 Å apart. There, at one mean-value k-point, away from Γ, VASP relaxed twelve defect structures with PBEsol, and then, with r²SCAN, the best at each charge that the defect held. A relaxation stops, often at its first step in the second functional, once it is predicted to gain under 4 meV more in the first or 8 meV in the second, and that gain is counted. One that runs out of steps may have up to 50 meV left. The size correction (after Kumagai and Oba) uses a static permittivity of 6.5 to 8.4 by axis.", "The remaining notes are on the crystal's structure and ground state.", "The gap in r²SCAN is typically 20 to 30% too narrow, by our tests."], "caution": "Some of these results are doubtful; see the notes after them.", "structure": {"cell": {"a": 4.923, "b": 8.789, "c": 9.215}, "sites": [["Sb", "4a", 0.1171, 0.152, 0.3972], ["As", "4a", 0.1069, 0.5291, 0.7879], ["O", "4a", 0.0503, 0.5011, 0.9675], ["O", "4a", 0.0797, 0.8243, 0.0283], ["O", "4a", 0.1778, 0.6123, 0.2454], ["O", "4a", 0.1869, 0.0201, 0.8061], ["O", "4a", 0.2226, 0.706, 0.7494]], "relaxed_in": "r²SCAN", "starting_structure": "a calculated one from the Materials Project"}, "values": {"host_band_gap_eV": 3.97, "stable_charges": [3, 1], "further_charges_may_be_stable": true, "transition_levels": [{"charges": "+3/+1", "above_valence_band_eV": 2.03, "below_conduction_band_eV": 1.94}], "formation_energy_with_fermi_level_at_valence_band_top_eV": {"+3": -4.34, "+2": -1.95, "+1": -0.28}, "formation_energy_with_fermi_level_in_mid_gap_eV": 1.61, "growth_for_these_energies": {"favours_the_defect": "most", "chemical_potentials_from_elements_at_0_K_eV": {"As": -1.1}, "in_equilibrium_with": ["solid As₂O₃ from the Materials Project", "solid SbO₂ from the Materials Project"]}, "opposite_growth": {"chemical_potentials_from_elements_at_0_K_eV": {"As": -1.93}, "in_equilibrium_with": ["O₂ gas at 1000 K and 1 bar", "solid SbO₂ from the Materials Project"], "adds_to_formation_energy_eV": 0.82}, "capture_of_a_carrier": {"charge_before": 2, "captures": "electron", "zero_phonon_line_eV": 2.3, "relaxation_energy_eV": 1.38, "mean_phonon_energy_meV": 49, "huang_rhys_factor": 28.4, "classical_barrier_to_nonradiative_capture_eV": 0.15, "emission_peak_if_radiative_eV": 0.92, "emission_width_at_300_K_eV": 0.71}}, "ground_state": {"method": "r²SCAN", "program": "our DFT code", "energy_above_hull_meV_per_atom": 0, "magnetic_order": "none"}, "notes_on_the_results": {"notes": ["Aligned by the mean electrostatic potential, HSE06's valence-band top lies 0.89 eV below r²SCAN's, and its conduction-band bottom 0.34 eV above r²SCAN's, whose gap is 2.74 eV with the supercell's settings. These values leave out spin–orbit coupling, which hardly changes the ground state's gap. Unless it is said below, a deep level stays put while those edges move, so its depth changes by that edge's shift.", "The level (+3/+1) takes more than one electron at once (negative U), and there the charge +2 lies 0.36 eV higher.", "At a charge of +3, it has 4 O at 1.87 to 2.19 Å. At a charge of +1, it has 3 O at 1.75 to 2.04 Å, and 2 O atoms have moved 0.7 to 0.8 Å off their sites.", "From its element at 0 K, whatever else that would form, it costs 1.10 eV less.", "At a charge of +2 the defect can capture an electron from the conduction-band bottom, which frees 2.30 eV. The atoms then move, by 3.7 amu^½ Å in mass-weighted distance, and give 1.38 eV to phonons, so the emission peaks at 0.92 eV. Of that relaxation, 0.29 eV is the correction for the cell's size, mostly for the ions' polarisation beyond it. The motion and its forces are only those within the cell. By the forces that set off that motion, the phonons' mean energy is 49 meV, and so the Huang–Rhys factor is 28. That makes the band 0.61 eV wide at half its height in the cold, and 0.71 eV at 300 K. The two states' parabolas cross 0.15 eV up, which is the classical barrier to capture without light. Any error in HSE06's gap passes into these energies. This capture is at the level (+2/+1), 1.67 eV above the valence-band top and 2.30 eV below the conduction-band bottom. That isn't among the levels above, since the state at a charge of +2 misses being stable by 0.36 eV where it comes nearest. In that state, with one unpaired electron and 85% of the atoms' spin on one As and three O, it has 3 O at 1.80 to 1.96 Å. Stiff modes rule the phonons' mean energy, so the Huang–Rhys factor is a lower bound. In our tests in GaN, this method's emission peaks were 0.15 to 0.9 eV too low.", "At a charge of +3 and +1 at least one starting structure didn't settle, or rearranged the whole cell, and is left out. No run was made at a negative charge, since the search stops where PBEsol shows no level of the defect's own for more electrons, so such a state isn't ruled out. The search stops at a charge of +3, though the defect has more electrons to lose. So a level may be missing, and the formation energy too high where the Fermi level is low. No search was made for a distortion that traps its electron on the host's atoms, and one so light is taken to stay free.", "No charge more negative than +1 was calculated. The defect may rearrange again to take more carriers, so which of those are stable isn't known.", "These numbers aren't settled, and are only for information. With the Fermi level at the valence-band top, the formation energy came out at 3.58 eV at a charge of 0. Counted from the valence-band top, the runs put the level (+1/0) at 3.86 eV.", "O₂ is taken as no richer than at 1000 K and 1 bar, and all else is at 0 K. With the Fermi level less than 1.45 eV above the valence-band top its energy is below zero, so it would form until it had pushed the Fermi level back.", "The size correction reaches 3.1 eV, so the energy at a charge of +3 and +2 is less sure. Each charge's spin was chosen at a k-point that splits degenerate levels, and in PBEsol unless another came close there, so a higher one may be the true one. Only its likeliest places were calculated, so a lower one may have been missed. Only the nearest neighbours are listed, so longer bonds may be left out. HSE06 often makes so wide a gap too narrow, by a few tenths of an eV or, in the widest, by over 2 eV, so levels may lie further from one edge or both than is given, and one just inside the true gap may be missed. The edges' error also passes into the formation energies of charged states, and of those with a shallow or localised carrier.", "The remaining notes are on the crystal's structure and ground state.", "Only estimates put some other structures of this formula higher, so one may still be lower. They rest partly on a stored DFT result in our DFT code's r²SCAN+rVV10, shifted by a fit to the scale of our DFT code's r²SCAN, and partly on a structure that a learned potential relaxed, and DFT didn't."]}, "run_times": {"this_property": ["Our DFT code, r²SCAN single point (28 atoms, 24 k-points): 16 s on 4 vCPUs (AMD EPYC).", "Our DFT code, HSE06 single point with band energies (28 atoms, 45 k-points, bands at 1 k-point): 3.5 min on 16 vCPUs (AMD EPYC).", "Our DFT code, r²SCAN single point with band energies (28 atoms, 54 k-points, bands at 4 k-points): 37 s on 4 vCPUs (AMD EPYC).", "Our DFT code, r²SCAN DFPT Γ-point phonons, permittivity and Born charges with their ground state (28 atoms, 54 k-points, further k-points of its own for the field's response): 2.5 min on 16 vCPUs (AMD EPYC).", "pydefect, finite-size charge corrections, 19 runs: 2 to 3 s each on 4 vCPUs (AMD EPYC), summing to 53 s.", "Its runs, timed or not, include those on the perfect crystal, and any on an element, but not those behind its hull of competing phases."]}}